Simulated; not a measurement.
{"film": "amorphous TiSi₂O₆", "guest": "Ga", "method": "Plane-wave PAW DFT in our DFT code, at Γ, in fixed periodic cells with one added atom of the guest. Many starts were proposed by a learned potential, and r²SCAN found every structure here, with a cutoff of 330 eV, coarse grids and a held total spin. Energies are single points at those structures, with a free spin and the program's search for lower electronic states, in r²SCAN, r²SCAN+rVV10 and PBEsol at 570 eV, and in HSE06 and DD-PBE0 at 510 eV. (The cutoffs are smooth, and the program's warnings quote their upper ends, 10% higher.) Another method may prefer another site, spin or path than r²SCAN's. DD-PBE0 is PBE0 with 1/ε∞ of exact exchange, here 0.37. A full shell with a wide gap was tested for a magnetic state only in r²SCAN. There is no spin–orbit coupling, and no thermal or zero-point term. A cell's highest filled and lowest empty Kohn–Sham levels are given where they lie at the guest, shifted for its images, which can put them outside the gap.", "cells": "The film is modelled by 5 periodic cells, with no surface, which were chosen from 8 for a low energy and a wide gap. They were quenched from the melt, with springs to keep hot anions from pairing: 3 by the learned potential NEP89, under 1 GPa, at a median of about 10 K/ps and 2 by the learned potential PET-MAD-S 1.6 at a median of about 300 K/ps. The learned potential PET-MAD-S 1.6 then annealed each briefly and kept whichever of 210 or more local disturbances lowered it, and r²SCAN+rVV10 relaxed it to zero stress. This record uses 2 of them.", "check_against_measurements": "We found no measured energy of solution or charge level to check these against. Ten ions' bonds in silica, two silicate glasses and As₂Se₃ were a mean of 3.7% from those in X-ray absorption, and mostly too long, which missed our mark of 3%. The measured ions have compensating charges nearby, which these lack, and six are in a glass of another composition.", "known_errors": "Cells scatter by a median 0.14 eV, and in 10 trials another seed's first search moved the stablest energy by a mean of 0.15 eV (each about 6% of a typical one), and at worst by 0.65 eV. In cells four times as large, 9 energies at charge +1 moved by a mean of 0.02 eV (about 1%), 16 at +2 by 0.10 eV (2%), and 10 at higher charges by 0.25 eV (5%), and at worst by 0.53 eV. About a tenth of charged sites have a potential that is centred away from the guest, and can be further off. VASP's r²SCAN, at the same structures, differed from 21 energies of solution by a mean of 0.04 eV (1.5%). A search twice as hard found a site over 0.1 eV lower for 16 of 81 charges, and ended that much higher for 3. Real films have rarer and deeper sites, and other defects, than a few small cells do, and their density may differ.", "film_alone": {"atoms_in_a_cell": {"O": 72, "Si": 24, "Ti": 12}, "density_g_per_cm3": 2.47, "r²SCAN_permittivity_at_Γ_as_a_median_of_three_cells": {"static": 5.7, "optical": 2.7}, "gap_at_Γ_eV": {"r²SCAN": 3.78, "r²SCAN+rVV10": 3.78, "PBEsol": 3.38, "HSE06": 5.08, "DD-PBE0": 7.1}}, "definitions": "An energy of solution is that of moving one atom from its own crystal (orthorhombic (α) Ga, relaxed in each semilocal method on a dense mesh), or from the vacuum, to the lowest site found in a cell. Any electrons go to or from the middle of that method's gap. A real contact sets another Fermi level, and each eV higher adds the charge × 1 eV, so a negative energy needn't mean that the metal dissolves. A charge is the whole cell's, and needn't be the guest's oxidation state. Its images are corrected by Kumagai and Oba's scheme. Charges from 0 to +3 were tried. A learned potential relaxed over 100 starts in a cell, in its voids and its bonds, and at each charge r²SCAN relaxed the lowest few and some others. In cell 1 r²SCAN also started from low sites found there for Ru, Mo and Mn. In cell 2 r²SCAN also started from low sites found there for Mn, Rh and Au. The guest replaces no atom, so a slow reaction with the film could end lower. A charge has values only if r²SCAN leaves no loose electron, hole or spin in the film in at least half of the cells, though the film's own bonds may take up or give a pair of electrons. A level under 0 or over the gap lies in a band. Two of the film's atoms count as bonded up to 0.33 Å over their covalent radii's sum, unless both are Si, Ge, B or P and they share two or more N, O or C neighbours. A bond is listed as broken or made only if their distance also changes by over 0.5 Å, and a metal's contacts with metals, Si or Ge aren't listed.", "stablest_charge_at_mid-gap": {"r²SCAN": "+1", "r²SCAN+rVV10": "+1", "PBEsol": "+1", "HSE06": "+1", "DD-PBE0": "+3"}, "its_mean_energy_of_solution_eV": {"from_its_crystal": {"r²SCAN+rVV10": -0.61}, "from_the_free_atom": {"r²SCAN": -3.36, "r²SCAN+rVV10": -3.64, "PBEsol": -3.43, "HSE06": -3.26}}, "references'_moments_μB": {"the_free_atom": 1.0}, "mean_charge_levels_over_the_valence_edge_eV": {"r²SCAN": {"+3/+1": 1.59}, "r²SCAN+rVV10": {"+3/+1": 1.57}, "PBEsol": {"+3/+1": 1.27}, "HSE06": {"+3/+1": 2.4}, "DD-PBE0": {"+3/+1": 3.59}}, "methods_agree_on": {"the_stablest_charge": false, "the_sign_from_its_crystal": true, "the_sign_from_the_free_atom": true}, "by_charge": {"+1": {"mean_from_its_crystal_eV": {"r²SCAN+rVV10": -0.61}, "mean_from_the_free_atom_eV": {"r²SCAN": -3.36, "r²SCAN+rVV10": -3.64, "PBEsol": -3.43, "HSE06": -3.26, "DD-PBE0": -3.42}, "r²SCAN_lowest_sites": {"cell 1": {"from_its_crystal_eV": -0.41, "charge_correction_in_that_eV": 0.24, "film's_bonds_changed": {"broken": {"Si–O": 1, "Ti–O": 1}, "made": {"Ti–O": 1}}, "neighbours_Å": "O 2.07", "guest's_Bader_charge_e": 0.84, "cell's_moment_μB": 0, "highest_filled_level": {"over_the_film's_valence_edge_eV": 0.52, "share_on_the_guest": 0.57}}, "cell 2": {"charge_correction_in_that_eV": 0.29, "film's_bonds_changed": "none", "neighbours_Å": "O 2.16, O 2.34", "guest's_Bader_charge_e": 0.84, "cell's_moment_μB": 0, "highest_filled_level": {"over_the_film's_valence_edge_eV": 0.21, "share_on_the_guest": 0.6}}}}, "+2": {"mean_from_its_crystal_eV": {"r²SCAN": -0.12, "r²SCAN+rVV10": -0.22, "PBEsol": 0.26}, "mean_from_the_free_atom_eV": {"r²SCAN": -2.95, "r²SCAN+rVV10": -3.25, "PBEsol": -2.81, "HSE06": -2.93, "DD-PBE0": -3.39}, "r²SCAN_lowest_sites": {"cell 1": {"from_its_crystal_eV": -0.54, "charge_correction_in_that_eV": 0.82, "film's_bonds_changed": {"broken": {"Ti–O": 3}, "made": {"Ti–O": 4}}, "neighbours_Å": "O 1.79, O 1.91, O 1.94, O 2.05, O 2.08", "guest's_Bader_charge_e": 2.04, "cell's_moment_μB": 1.0}, "cell 2": {"charge_correction_in_that_eV": 1.09, "film's_bonds_changed": "none", "neighbours_Å": "O 1.90, O 1.94, O 2.16", "guest's_Bader_charge_e": 1.42, "cell's_moment_μB": 1.0, "guest's_Hirshfeld_moment_μB": 0.64, "highest_filled_level": {"over_the_film's_valence_edge_eV": -0.14, "share_on_the_guest": 0.59}, "lowest_empty_level": {"over_the_film's_valence_edge_eV": 1.63, "share_on_the_guest": 0.55}, "atoms_within_3.6_Å_of_the_guest_xyz": "O -0.24 0.43 1.83; O -0.01 1.83 -0.65; O 1.87 -0.52 -0.96; Si 1.55 2.40 -0.92; O 2.49 1.85 0.27; Si -1.10 -0.53 2.90; O -1.74 -1.78 2.14; Si 2.21 0.13 -2.53; O -2.19 2.36 1.07; Si 3.08 -1.52 -0.30; Ti -1.60 3.05 -0.52; O 2.62 -2.00 1.16; O 1.98 1.72 -2.32; Ti -1.15 2.22 2.51"}}}}, "charges_with_no_value": {"0": "In r²SCAN an electron lies in the film, away from the guest, in most or all of the cells."}, "doubts": ["Some of these results are doubtful; see the notes after them."], "notes_on_the_results": {"doubts": ["At charge +1 in cell 1, the film ends 0.06 eV lower in r²SCAN once the guest is taken out again, and that gain isn't counted.", "At charge +2 in cell 1, in r²SCAN, r²SCAN+rVV10, PBEsol and HSE06, an electron lies in the film, away from the guest.", "At charge +2 in cell 1, in DD-PBE0, much of the spin lies in the film, away from the guest.", "At charge +2 in cell 1, the film ends 0.06 eV lower in r²SCAN once the guest is taken out again, and that gain isn't counted."]}, "run_times": ["the guest's starting places, by geometry alone, 2 runs: 12 to 19 s each on 4 vCPUs (AMD EPYC 9755).", "relaxations with a learned potential, and not DFT, 16 runs (109 atoms): 5 to 23 s each on one shared H100.", "relaxations at each charge, in r²SCAN at the searches' cutoff, in our DFT code, 2 runs (109 atoms): 57 to 86 s each on one H100.", "relaxations at each charge, in r²SCAN at the searches' cutoff, in our DFT code, 7 runs (109 atoms): 282 to 664 s each on 4 vCPUs (AMD EPYC 9755).", "relaxations of the film with the guest taken out, in r²SCAN at the searches' cutoff, in our DFT code, 3 runs (108 atoms): 243 to 400 s each on 4 vCPUs (AMD EPYC 9755).", "single points in r²SCAN, with the search for lower states, in our DFT code, 2 runs (108 atoms): 234 to 329 s each on 8 vCPUs (AMD EPYC 9755).", "single points in r²SCAN, then r²SCAN+rVV10, then PBEsol, with the search for lower states, in our DFT code, 8 runs (108 to 109 atoms): 96 to 398 s each on 8 vCPUs (AMD EPYC, AMD EPYC 9755).", "single points in HSE06, then DD-PBE0, with the search for lower states, in our DFT code, 2 runs (108 atoms): 19 to 23 s each on one H200.", "single points in HSE06, then DD-PBE0, with the search for lower states, in our DFT code, 6 runs (109 atoms): 17 to 38 s each on one H100.", "the free atom in r²SCAN, in our DFT code (1 atoms): 166 s on 8 vCPUs (AMD EPYC).", "the free atom in r²SCAN+rVV10, in our DFT code (1 atoms): 173 s on 8 vCPUs (AMD EPYC).", "the free atom in PBEsol, in our DFT code (1 atoms): 154 s on 8 vCPUs (AMD EPYC).", "the free atom in HSE06, in our DFT code (1 atoms): 164 s on 8 vCPUs (AMD EPYC).", "the free atom in DD-PBE0, in our DFT code (1 atoms): 517 s on 8 vCPUs (AMD EPYC 9755).", "the guest's own crystal, relaxed in r²SCAN, in our DFT code (4 atoms): 36 s on 8 vCPUs (AMD EPYC).", "the guest's own crystal, relaxed in r²SCAN+rVV10, in our DFT code (4 atoms): 31 s on 8 vCPUs (AMD EPYC).", "the guest's own crystal, relaxed in PBEsol, in our DFT code (4 atoms): 22 s on 8 vCPUs (AMD EPYC)."]}